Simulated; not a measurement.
{"formula": "KNa2ZrF8", "space_group": "P2/m", "property": "relaxed structure and formation energy", "method": {"name": "r²SCAN", "program": "dft", "known_error": "On oxides and halides in our tests, it missed measured formation enthalpies by 0.07 eV per atom and volumes by 1% on average. Its competing phases and elements may have used any of our builds. Put on one zero, their energies agreed within 0.13 meV per atom in nine of ten, but about one magnetic run in fifty ended in another state."}, "notes": ["DFT took every step of the relaxation. No distortion of lower symmetry was looked for, except any that an order of spins or orbitals brings, so the crystal may be unstable against one.", "The hull is built from a list of measured and predicted phases of these elements, in the same method. Most of those were relaxed by a learned potential and then loosely by DFT, which in a few left the potential's cell as it was.", "In our tests the cohesive energies of 22 transition metals missed by 0.4 eV per atom on average, and a compound carries its elements' errors in proportion.", "A label such as F1 counts that element's sites, in the structure's order.", "The formation energy is relative to bcc K, bcc Na, ω-Zr (lower in r²SCAN than its usual form) and F₂ molecules.", "Our list of phases has no other structure of this formula, so none was compared.", "Its gap is called direct or indirect in the zone of the magnetic cell, which is twice as large as the crystal's primitive cell and folds its bands.", "Where the moments lie on non-metals, the gap in r²SCAN can be far narrower than a hybrid functional's.", "r²SCAN can choose the wrong magnetic order, or give one to a crystal that really has none."], "structure": {"cell": {"a": 4.72, "b": 7.487, "c": 5.26, "beta": 90.2}, "sites": [["K", "1a", 0, 0, 0], ["Na", "2l", 0.5, 0.2685, 0.5], ["Zr", "1b", 0, 0.5, 0], ["F", "2m", 0.209, 0, 0.5315], ["F", "2n", 0.2483, 0.5, 0.6875], ["F", "4o", 0.2356, 0.3022, 0.1513]], "relaxed_in": "r²SCAN", "before_relaxation": {"source": "a calculated one from the Alexandria database", "space_group": "P2/m", "cell": {"a": 4.82, "b": 7.578, "c": 5.407, "beta": 90.73}, "sites": [["K", "1a", 0, 0, 0], ["Na", "2l", 0.5, 0.2729, 0.5], ["Zr", "1b", 0, 0.5, 0], ["F", "2m", 0.207, 0, 0.5397], ["F", "2n", 0.2476, 0.5, 0.6941], ["F", "4o", 0.2329, 0.3021, 0.1538]]}}, "values": {"formation_energy_eV_per_atom": -3.205, "energy_above_hull_meV_per_atom": 60, "cohesive_energy_eV_per_atom": 4.52, "band_gap_eV": 2.41, "gap_is_direct": true, "least_direct_gap_eV": 2.41, "density_g_per_cm3": 2.93, "volume_Å3_per_atom": 15.49, "magnetic_order": "antiferromagnetic", "kind_of_order_is_decided_in_this_method": true, "net_moment_μB_per_formula_unit": 0.0, "dimensions_of_bonding": 3, "is_polar": false, "nearest_neighbours_Å": {"F–F": 2.0, "Zr–F": 2.01, "Na–F": 2.23, "K–F": 2.64}, "neighbours": {"K": "8 F (4 at 2.64, 2 at 2.66 and 2 at 2.96 Å)", "Na": "6 F (2 at 2.23, 2 at 2.32 and 2 at 2.44 Å)", "Zr": "6 F (4 at 2.01 and 2 at 2.02 Å) [ZrF₆ octahedron, angles 85 to 95°]", "F1": "1 F at 2.00 Å, 2 Na at 2.44 Å and 2 K at 2.66 and 2.96 Å", "F2": "1 Zr at 2.02 Å and 2 Na at 2.32 Å", "F3": "1 Zr at 2.01 Å, 1 Na at 2.23 Å and 1 K at 2.64 Å"}, "shortest_distances_of_other_pairs_Å": {"Na–Na": 3.47, "K–Zr": 3.74, "Na–Zr": 3.93}, "lowest_mixture_of_other_formulas": [{"formula": "KNa2ZrF7", "space_group": "Pmn2_1", "share_of_atoms": 0.917, "formation_energy_eV_per_atom": -3.557, "structure_is_from": "OQMD"}, {"formula": "F2", "space_group": "C2/c", "share_of_atoms": 0.083, "formation_energy_eV_per_atom": -0.048, "structure_is_from": "the Materials Project"}], "energy_above_that_mixture_meV_per_atom": 60, "lower_form_from_a_second_start": {"space_group": "P2/m", "cell": {"a": 5.013, "b": 7.591, "c": 5.036, "beta": 89.38}, "sites": [["K", "1a", 0, 0, 0], ["Na", "2l", 0.5, 0.2761, 0.5], ["Zr", "1b", 0, 0.5, 0], ["F", "2m", 0.3129, 0, 0.5608], ["F", "2n", 0.2546, 0.5, 0.6864], ["F", "4o", 0.2156, 0.3042, 0.1623]]}}, "notes_on_the_results": {"notes": ["Through its 6 F, Na shares edges with 2 Na, and corners with 4 Zr. Through its 6 F, Zr shares corners with 8 Na. That count leaves out K.", "Started from a learned potential's guess instead, DFT relaxes the crystal into another form, with space group P2/m and 15.97 Å³ per atom, which is 12 meV per atom lower, and which the energy above the hull doesn't count. That form is antiferromagnetic, with moments of up to 0.48 μB within atomic spheres.", "Neighbours in that form: K has 8 F (4 at 2.68, 2 at 2.70 and 2 at 3.25 Å). Na has 6 F (2 at 2.24, 2 at 2.29 and 2 at 2.32 Å). Zr has 6 F at 2.02 Å [ZrF₆ octahedron, angles 85 to 95°]. F1 has 1 F at 1.97 Å, 2 Na at 2.32 Å and 2 K at 2.70 and 3.25 Å. F2 has 1 Zr at 2.02 Å and 2 Na at 2.29 Å. F3 has 1 Zr at 2.02 Å, 1 Na at 2.24 Å and 1 K at 2.68 Å. The shortest Na–Na distance is 3.40 Å, K–Zr 3.80 Å and Na–Zr 3.92 Å.", "The other values and the later notes are of the crystal, and not of that form."]}, "run_times": {"relaxation_and_ground_state": ["The learned potential PET-MAD, first guess at the structure, which DFT may not use (12 atoms): 9 s on 4 vCPUs (AMD EPYC).", "r²SCAN single point, 33 runs: from 5 s (12 atoms, 36 k-points, light settings) to 28 s (24 atoms, 18 k-points, spin-polarised, light settings) on 4 vCPUs (Intel Xeon), summing to 9.1 min.", "r²SCAN single point, 7 runs (spin-polarised): from 10 s (12 atoms, 192 k-points) to 32 s (24 atoms, 120 k-points) on 16 vCPUs (Intel Xeon), summing to 1.9 min.", "r²SCAN relaxation, 4 runs (12 atoms, spin-polarised): from 7 s (60 k-points, 2 steps) to 24 s (224 k-points, 9 steps) on 16 vCPUs (Intel Xeon), summing to 66 s.", "r²SCAN single point, 10 runs (spin-polarised, light settings): from 23 s (24 atoms, 16 k-points) to 68 s (12 atoms, 36 k-points) on 4 vCPUs (Intel Xeon), summing to 7.0 min.", "r²SCAN single point with band energies, 2 runs (24 atoms, 120 k-points, spin-polarised): 32 s (bands at 60 k-points) and 47 s (bands at 66 k-points) on 16 vCPUs (Intel Xeon).", "Together these used 2.2 vCPU-hours."]}}